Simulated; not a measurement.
{"formula": "Co(IO3)2·4H2O", "space_group": "P2_1/c", "property": "refractive index and optical absorption", "method": {"name": "r²SCAN+rVV10 by independent particles, moved to HSE06's gap, without excitons, local fields, phonons or spin–orbit coupling", "program": "dft", "known_error": "We have no test on magnets, and in our tests on 54 other crystals with direct gaps over 1.2 eV, it missed the refractive index measured below the gap by 3% on average."}, "notes": ["The onsets share the error of HSE06's gap. In our tests on 44 magnetic insulators of 3d metals, HSE06 missed the measured gap, mostly an edge of absorption, by 0.7 eV on average, and was usually too wide.", "Coordinates of k are in the reciprocal axes of the conventional cell.", "The remaining notes are on the crystal's structure and ground state.", "Without a U, the gap in r²SCAN+rVV10 of a compound with moments on an open d shell can be several times too narrow.", "r²SCAN+rVV10 can choose the wrong magnetic order, or give one to a crystal that really has none."], "caution": "Some of these results are doubtful; see the notes after them.", "structure": {"cell": {"a": 8.325, "b": 6.277, "c": 8.364, "beta": 99.62}, "sites": [["Co", "2a", 0, 0, 0], ["H", "4e", 0.01, 0.1172, 0.3113], ["H", "4e", 0.1598, 0.5101, 0.261], ["H", "4e", 0.2684, 0.613, 0.728], ["H", "4e", 0.2799, 0.7198, 0.5568], ["I", "4e", 0.3399, 0.1854, 0.5339], ["O", "4e", 0.0659, 0.5866, 0.2898], ["O", "4e", 0.1186, 0.2131, 0.4816], ["O", "4e", 0.2412, 0.5937, 0.6099], ["O", "4e", 0.3447, 0.5789, 0.9415], ["O", "4e", 0.3492, 0.1073, 0.744]], "relaxed_in": "r²SCAN+rVV10", "starting_structure": "a measured one from the Crystallography Open Database"}, "values": {"refractive_index_at_long_wavelengths": 1.75, "electronic_permittivity": 3.06, "refractive_index_at_589_nm": 1.78, "refractive_index_at_589_nm_by_polarisation": {"along b": 1.73, "at 22° from a": 1.78, "at 31° from c": 1.82}, "birefringence_at_long_wavelengths": 0.079, "birefringence_at_589_nm": 0.083, "abbe_number": 43, "onset_of_direct_absorption_at_1_per_μm_eV": 4.83, "onset_above_band_gap_eV": 0.64, "onset_of_direct_absorption_at_10_per_μm_eV": 6.04, "direct_absorption_at_589_nm_per_μm": 0, "efficiency_of_an_ideal_solar_cell_0.5_μm_thick_by_direct_absorption_percent": 0.0}, "ground_state": {"method": "r²SCAN+rVV10", "program": "dft", "energy_above_hull_meV_per_atom": 10, "magnetic_order": "ferromagnetic", "kind_of_order_is_decided_in_this_method": false}, "notes_on_the_results": {"notes": ["Every transition is moved up by 2.32 eV, which makes the least direct gap 4.29 eV, as in HSE06. The band gap in HSE06 is 4.20 eV, and without phonons nothing is absorbed between the two.", "The transition across r²SCAN+rVV10's least direct gap, at the zone-boundary point k = (0.5, 0, 0), is forbidden or nearly so: its Kane energy 2|p|²/m is under 0.01 eV. The first transition at that point whose mean Kane energy is 1 eV or more lies 2.84 eV higher.", "Direct absorption that is under 1 per μm, but can still matter in a thick piece, begins at the least direct gap of 4.29 eV.", "Some polarisation reaches 1 per μm at 4.81 eV, and at 5.11 eV all of them do, a spread of 0.29 eV. The first polarisation lies nearly perpendicular to the bc plane and the last along c, 86° apart.", "Up to 11 eV, the mean ε₂, smoothed by 0.1 eV, has peaks of 0.54 at 5.6 eV, 0.81 at 6.6 eV, 4.8 at 8.0 eV and 3.5 at 9.4 eV.", "The shift exceeds the gap that it corrects, so the strength of the absorption near the edge is uncertain. Where that absorption is strong, the index is uncertain too, even at long wavelengths. In a magnet one shift for all transitions is crude, and those within an ion's own shell, which colour many such crystals, are missing. If p, d or f levels of I form a band edge, spin–orbit coupling mixes them, which can brighten a weak or forbidden transition, though not one that parity forbids, and can shrink the spread between polarisations.", "The remaining notes are on the crystal's structure and ground state.", "Its volume ends 6% smaller than in the measured structure from which it began. The calculation leaves out thermal and zero-point expansion.", "Learned potentials relaxed some other structures of this formula and put them higher, and DFT didn't calculate them, so one may still be lower.", "The magnetic order is undecided, since the lowest states are too close to rank with confidence."]}, "run_times": {"this_property": ["HSE06 single point with band energies (42 atoms, 16 k-points, bands at 2 k-points, spin-polarised): 3.5 min on 16 vCPUs (Intel Xeon).", "r²SCAN+rVV10 single point with independent-particle optics (42 atoms, 90 k-points, 236 bands, k·p interpolation between the k-points, spin-polarised): 3.4 min on 16 vCPUs (Intel Xeon).", "r²SCAN+rVV10 single point with independent-particle optics (42 atoms, 90 k-points, 1 k-point for the optics, 65 empty bands, spin-polarised): 77 s on 16 vCPUs (AMD EPYC).", "Together these used 2.2 vCPU-hours."]}}